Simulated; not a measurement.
{"formula": "Mo3NiB3", "space_group": "Cmcm", "property": "Bader charges", "method": {"name": "r²SCAN, with Bader's analysis of the density", "program": "our DFT code", "known_error": "In our tests on over 100 crystals, our DFT code's and VASP's mean charges of an element differed by 0.01 e in the median, and by about 0.3 e at most, in perchlorates, where our DFT code's match a calculation with all the electrons."}, "notes": ["Sites are numbered by element in the order of the structure's list, and are given only where an element's atoms differ by 0.05 e or more.", "A Bader charge is not an oxidation state: in a salt it's usually smaller, and in an alloy it also counts how the atoms share the space.", "Our own script averages the atoms' charges, and gives any maximum of the density on a bond between two like atoms of a non-metal or metalloid to those atoms.", "Electrons between the atoms, as in an electride, count as an atom's unless the density has a maximum there."], "values": {"mean_charges_e": {"Mo": 0.82, "Ni": -0.28, "B": -0.72}, "charges_of_unlike_sites_e": {"B1": -0.81, "B2": -0.68}, "mean_basin_volumes_Å3": {"Mo": 12.4, "Ni": 10.1, "B": 8.1}}, "structure": {"cell": {"a": 3.177, "b": 8.41, "c": 10.73}, "sites": [["Mo", "4c", 0, 0.0006, 0.25], ["Mo", "8f", 0, 0.287, 0.1086], ["Ni", "4a", 0, 0, 0], ["B", "4c", 0, 0.7064, 0.25], ["B", "8f", 0, 0.4122, 0.6039]], "relaxed_in": "r²SCAN", "starting_structure": "a calculated one from the Materials Project"}, "ground_state": {"method": "r²SCAN", "program": "our DFT code", "energy_above_hull_meV_per_atom": 0, "magnetic_order": "none"}, "run_times": {"this_property": ["Our DFT code, r²SCAN single point with Bader charges (14 atoms, 648 k-points): 21 s on 16 vCPUs (AMD EPYC)."]}}